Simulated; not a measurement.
{"formula": "Na2GaBSe4", "space_group": "I-4", "property": "electric field gradients and quadrupole couplings", "method": {"name": "r²SCAN", "program": "dft", "known_error": "In our tests on 74 crystals, 83 quadrupole couplings of various elements lay typically 10% from the measured ones, and within 25% four times in five, though small ones can be far off."}, "notes": ["The gradients are for atoms at rest. Vzz is the tensor's principal value of largest size. A coupling is the size of eQVzz/h, for the isotope's tabulated quadrupole moment Q (Stone, IAEA, INDC(NDS)-0833, 2021). A site's number counts its element's sites in the structure's order.", "The remaining notes are on the crystal's structure and ground state.", "The gap in r²SCAN is typically 20 to 30% too narrow, by our tests."], "caution": "Some of these results are doubtful; see the notes after them.", "structure": {"cell": {"a": 6.465, "c": 8.833}, "sites": [["Na", "2a", 0, 0, 0], ["Na", "2c", 0, 0.5, 0.25], ["Ga", "2b", 0, 0, 0.5], ["B", "2d", 0, 0.5, 0.75], ["Se", "8g", 0.1695, 0.2805, 0.6312]], "relaxed_in": "r²SCAN", "starting_structure": "a calculated one from the Alexandria database"}, "values": {"sites": {"Na1": {"Vzz_1e21_V_per_m2": 1.12, "asymmetry": 0.0, "isotope": "23Na", "quadrupole_coupling_size_MHz": 2.82, "highest_NQR_line_MHz": 1.41}, "Na2": {"Vzz_1e21_V_per_m2": 0.97, "asymmetry": 0.0, "isotope": "23Na", "quadrupole_coupling_size_MHz": 2.43, "highest_NQR_line_MHz": 1.21}, "Ga": {"Vzz_1e21_V_per_m2": 3.49, "asymmetry": 0.0, "Vzz_axis": "along c", "isotope": "69Ga", "quadrupole_coupling_size_MHz": 14.4, "highest_NQR_line_MHz": 7.21}, "B": {"Vzz_1e21_V_per_m2": 0.2, "asymmetry": 0.0, "isotope": "11B", "quadrupole_coupling_size_MHz": 0.198, "highest_NQR_line_MHz": 0.099}, "Se": {"Vzz_1e21_V_per_m2": 25.7, "asymmetry": 0.92}}}, "ground_state": {"method": "r²SCAN", "program": "dft", "energy_above_hull_meV_per_atom": 39, "magnetic_order": "none"}, "notes_on_the_results": {"notes": ["By Löwdin's projections, Ga's p orbital along the axis of Vzz holds 0.58 electrons, and the two across it 0.61 each on average. These counts move charge from anions to cations, so they compare only between sites with like neighbours, and to about 0.03 electron. In our tests an imbalance of under 0.2 electron followed the gradient poorly.", "Where the asymmetry is near 1, Vzz's sign and axis say little."]}, "run_times": {"this_property": ["r²SCAN single point with electric field gradients (8 atoms, 192 k-points): 12 s on 4 vCPUs (Intel Xeon).", "r²SCAN single point (8 atoms, 192 k-points): 23 s on 4 vCPUs (Intel Xeon).", "Together these used 2.3 vCPU-minutes."]}}